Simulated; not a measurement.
{"formula": "CdS", "space_group": "F-43m", "property": "thermal expansion", "method": {"name": "the quasi-harmonic approximation to first order (Grüneisen's relation), by finite displacements in r²SCAN", "program": "The DFT code for the forces and stresses, with our own scripts for the phonons and their sums", "known_error": "In our test of r²SCAN on 31 insulators without moments, mostly simple and all bonded in three dimensions, the mean coefficient near 300 K was typically 9% from the measured one, and nine in ten were within 20%."}, "notes": ["The phonons are frozen waves at 6 special wavevectors, in supercells of up to 12 atoms, with the crystal pulled and pushed by up to 0.8%.", "The modes and the stiffness are kept as at 0 K, so above 300 K a real crystal's coefficient usually rises further than these do.", "The full quasi-harmonic approximation, which lets the crystal soften as it swells and here, as a simplification, takes each frequency as a straight line in the strain, tends to overshoot in insulators.", "In our test, a finer set of wavevectors typically moved the Grüneisen parameter of a group of modes by under 0.1, but by up to 0.4, and its mean frequency by up to 6%.", "The listed modes are at the volume of 0 K, and their Grüneisen parameters are for pressure from all sides. A single mode's is less sure than a group's, above all at a low frequency.", "Left out are defects, melting and other changes of phase, and any anharmonicity beyond the modes' shift with strain.", "A mean coefficient is over the directions, and at one temperature unless a range is named. The bulk moduli are Reuss's bound. Those at 0 and 300 K are the static lattice's at those temperatures' volumes, so they have only the softening that comes from swelling. The modes are grouped by frequency, and their Grüneisen parameters are weighted by heat capacity. Those, the thermal pressures and any compliances are at the volume of 0 K with zero-point motion, and the mean coefficient is the thermal pressure over three times the modulus there.", "Wavevectors q are in the reciprocal axes of the conventional cell.", "The remaining notes are on the crystal's structure and ground state.", "The gap in r²SCAN is typically 20 to 30% too narrow, by our tests."], "structure": {"cell": {"a": 5.878}, "sites": [["Cd", "4a", 0, 0, 0], ["S", "4c", 0.25, 0.25, 0.25]], "relaxed_in": "r²SCAN", "starting_structure": "a measured one from the Crystallography Open Database"}, "values": {"mean_linear_expansion_at_300_K_1e-6_per_K": 4.0, "mean_linear_expansion_by_temperature_1e-6_per_K": {"100 K": 0.0, "200 K": 3.1, "300 K": 4.0, "400 K": 4.4, "500 K": 4.6, "700 K": 4.8, "1000 K": 4.9, "1300 K": 4.9}, "mean_linear_expansion_from_300_to_1000_K_1e-6_per_K": 4.7, "fully_quasi_harmonic_expansion_at_300_K_1e-6_per_K": 4.2, "mean_gruneisen_parameter_at_300_K": 0.48, "mean_frequency_by_half_of_the_modes_cm-1": {"lower": 76, "upper": 268}, "gruneisen_parameter_by_half_of_the_modes": {"lower": -0.5, "upper": 1.6}, "part_of_mean_expansion_by_half_of_the_modes_1e-6_per_K": {"lower": -2.3, "upper": 6.4}, "thermal_pressure_at_300_K_MPa_per_K": 0.72, "zero_point_swelling_percent_of_volume": 0.42, "volume_at_300_K_Å3_per_atom": 25.52, "density_at_300_K_g_per_cm3": 4.7, "static_bulk_modulus_GPa": 61, "bulk_modulus_at_0_K_GPa": 60, "bulk_modulus_at_300_K_GPa": 59, "heat_capacity_at_constant_pressure_at_300_K_J_per_K_mol_atoms": 23.2, "specific_heat_at_300_K_J_per_g_K": 0.322, "calculated_wavevectors": [{"at": "q = (1/6, 1/6, 1/6)", "percent_of_zone": 7.4, "modes_as_cm-1_and_gruneisen_parameter": [[26, -1.7], [26, -1.7], [70, 1.1], [232, 1.84], [232, 1.84], [293, 1.18]]}, {"at": "L", "percent_of_zone": 3.7, "modes_as_cm-1_and_gruneisen_parameter": [[41, -2.7], [41, -2.7], [135, 0.8], [246, 1.83], [246, 1.83], [295, 1.38]]}, {"at": "q = (1/2, 1/6, 1/6)", "percent_of_zone": 22.2, "modes_as_cm-1_and_gruneisen_parameter": [[46, -1.7], [52, -0.7], [108, 1.1], [249, 1.8], [250, 1.75], [291, 1.26]]}, {"at": "q = (1/2, 1/2, 1/6)", "percent_of_zone": 22.2, "modes_as_cm-1_and_gruneisen_parameter": [[45, -2.1], [63, -0.5], [124, 1.0], [247, 1.83], [262, 1.63], [292, 1.39]]}, {"at": "q = (5/6, 1/6, 1/6)", "percent_of_zone": 22.2, "modes_as_cm-1_and_gruneisen_parameter": [[53, -2.1], [65, -0.9], [137, 1.1], [263, 1.76], [270, 1.59], [287, 1.4]]}, {"at": "q = (5/6, 1/2, 1/6)", "percent_of_zone": 22.2, "modes_as_cm-1_and_gruneisen_parameter": [[57, -1.2], [73, -0.5], [132, 1.2], [261, 1.73], [272, 1.46], [289, 1.53]]}]}, "measured": ["Measured on CdS (P63mc): Grüneisen parameter 0.49 (298 K).", "Measured on CdS (P63mc): Grüneisen parameter 0.61 (298 K).", "Measured on CdS (greenockite, P63mc): bulk modulus 62.7 GPa (single crystal, 298 K, adiabatic).", "Measured on CdS (P63mc): bulk modulus 59 GPa.", "Measured on CdS (P63mc): bulk modulus 61.5 GPa.", "Measured: density 4.82 g/cm³ (cubic).", "Measured on CdS (P63mc): heat capacity 48.7 J/(mol K) (298 K).", "Measured on CdS (P63mc): heat capacity 47.6 J/(mol K) (300 K).", "Measured on CdS (P63mc): heat capacity 48.68 J/(mol K), or 24.34 J/(K·mol of atoms) (298.15 K).", "Measured on CdS (wurtzite, P63mc): linear thermal expansion coefficient 4 10⁻⁶/K.", "Measured on CdS (phase not stated): linear thermal expansion coefficient 4.2 10⁻⁶/K (polycrystal, 300 K, pressed).", "Measured on CdS (hexagonal, P63mc): linear thermal expansion coefficient 4 10⁻⁶/K (300 K).", "Measured: volume 24.81 Å³/atom (diffraction)."], "ground_state": {"method": "r²SCAN", "program": "dft", "energy_above_hull_meV_per_atom": 0, "magnetic_order": "none"}, "notes_on_the_results": {"notes": ["The wavevectors were chosen by the learned potentials PET-OMAD and PET-MAD, which give 3.6 and 2.9 × 10⁻⁶/K for the mean coefficient, on structures that the potentials relaxed and DFT didn't. In our tests such a set typically missed a denser one's mean coefficient by 1%, and one time in ten by 4%.", "Modes with a negative Grüneisen parameter, which stiffen as the crystal swells, take 3.9 × 10⁻⁶/K from the mean coefficient, which is 49% of what the rest adds. They lie at 50 cm⁻¹ on average, with 86% of their kinetic energy on Cd.", "In DFT the crystal has no imaginary mode at the wavevectors that were calculated for these numbers, near the volume that zero-point motion gives it. It is stable throughout the zone in the learned potentials PET-OMAD, PET-MAD and PET-OMat, on structures that the potentials relaxed and DFT didn't.", "A separate calculation of its harmonic spectrum, by frozen waves, found no imaginary mode at its own wavevectors."]}, "run_times": {"this_property": ["The learned potential PET-OMAD, relaxation, and quasi-harmonic phonons in supercells (2-atom unit cell): 32 s on 4 vCPUs (AMD EPYC).", "The learned potential PET-MAD, relaxation, and quasi-harmonic phonons in supercells (2-atom unit cell): 45 s on 4 vCPUs (AMD EPYC).", "The learned potential PET-OMat, relaxation, and quasi-harmonic phonons in supercells (2-atom unit cell): 34 s on 4 vCPUs (AMD EPYC).", "r²SCAN single point, 14 runs: from 3 s (2 atoms, 432 k-points) to 43 s (12 atoms, 84 k-points) on 4 vCPUs (AMD EPYC), summing to 3.8 min.", "r²SCAN single point, 30 runs (12 atoms): from 9 s (100 k-points) to 19 s (96 k-points, 538 eV cutoff) on 16 vCPUs (AMD EPYC), summing to 6.5 min.", "Together these used 2.1 vCPU-hours."]}}